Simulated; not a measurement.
{"formula": "Y2SnTe", "space_group": "I4_1/amd", "property": "band gap", "method": {"name": "HSE06, without phonons or spin–orbit coupling, but for the values that name the coupling", "program": "dft", "known_error": "In our tests HSE06 closed several narrow gaps, of up to 0.3 eV, and an optical one of 0.75 eV. A zero can also be false where the real crystal has a lower symmetry."}, "notes": ["The calculation keeps the crystal's symmetry, so it could miss a gap that needs orbitals or charges to order, or atoms to pair."], "structure": {"origin_choice": 2, "cell": {"a": 6.178, "c": 12.425}, "sites": [["Y", "8e", 0, 0.25, 0.1199], ["Sn", "4a", 0, 0.75, 0.125], ["Te", "4b", 0, 0.25, 0.375]], "relaxed_in": "r²SCAN+rVV10", "starting_structure": "a calculated one from the Alexandria database"}, "values": {"band_gap_eV": 0.0, "band_gap_with_spin_orbit_eV": 0.0}, "ground_state": {"method": "r²SCAN+rVV10", "program": "dft", "energy_above_hull_meV_per_atom": 0, "band_gap_eV": 0.0, "band_gap_with_spin_orbit_eV": 0.0, "magnetic_order": "none"}, "notes_on_the_results": {"notes": ["The valence and conduction bands overlap, by at least 0.61 eV.", "When HSE06 is made self-consistent with spin–orbit coupling, any gap is still under 0.05 eV."]}, "run_times": {"this_property": ["HSE06 single point with band energies (8 atoms, 75 k-points, bands at 8 k-points): 24 s on 16 vCPUs (AMD EPYC).", "HSE06+SOC single point with band energies (8 atoms, 75 k-points, bands at 3 k-points): 91 s on 32 vCPUs (AMD EPYC).", "Together these used 55 vCPU-minutes."]}}